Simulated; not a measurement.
{"formula": "Sc3Zr3FeSb2", "space_group": "P-62m", "property": "optical response and colour of a metal", "method": {"name": "r²SCAN", "program": "dft", "known_error": "In our tests on 21 metals, its reflectance near 633 nm missed the measured one by 4 percentage points in the median, but by 19 to 28 in copper, TiN and AuAl₂, and in an earlier test by 38 in VN."}, "notes": ["The spectrum is that of independent particles, without local fields or spin–orbit coupling. The free electrons' damping isn't calculated, but taken as 0.1 eV. The transitions between bands are smeared by 0.1 eV, and their lifetimes, which would smooth peaks and dips, are left out.", "A reflectance is a flat surface's at normal incidence, and the colour is that of its mirror reflection in daylight. They and ε are means over polarisations. The film is free-standing and has that mean ε, and the sunlight is AM1.5G. The sphere is far smaller than the wavelength, and a value for a range is a mean over photon energy.", "These are the figures of the magnetic order that is given, and can change much with that order. The plasma energy and colour can be far off if the moments are false.", "The lowest plasmon is taken as the first energy at which ε₁ rises through zero with an ε₂ under 2, or under 5 if that zero is sharp. The strongest peak of energy loss can lie far higher. Over 8 eV ε₁ often grazes zero, so the plasmon can be many eV wide, and another zero could have counted. Its energy hasn't been tested against measurement.", "The remaining notes are on the crystal's structure and ground state.", "r²SCAN puts the magnetic metals Cr, Fe and Co too low in energy beside many of their compounds, so one that has been made can seem unstable, most of all where that element is among its competing phases.", "r²SCAN can give a metal moments that are too large, or that the real one lacks, and can choose the wrong order."], "values": {"unscreened_plasma_energy_of_free_electrons_eV": 1.89, "least_unscreened_plasma_energy_over_polarisations_eV": 1.33, "polarisation_of_plasmon_and_onset": "along c", "lowest_plasmon_eV": 16.1, "interband_onset_eV": null, "reflectance_percent": {"450 nm": 44, "550 nm": 49, "633 nm": 51, "650 nm": 51}, "permittivity_at_633_nm": {"ε1": 2.1, "ε2": 18}, "interband_ε2": {"0.5 eV": 54, "0.75 eV": 43, "1 eV": 38, "1.25 eV": 26, "1.5 eV": 24, "2 eV": 18, "3 eV": 13, "5 eV": 7.9}, "colour_CIELAB": {"L*": 76, "a*": 0, "b*": 5, "C*": 5}, "sunlight_absorbed_by_an_opaque_piece_percent": 47, "daylight_through_a_10_nm_film_percent": 27, "width_of_hyperbolic_range_eV": 0.0, "absorption_of_a_small_sphere_in_water_um2_per_um3": {"400 to 700 nm": 16, "700 to 1350 nm": 5.2}, "mean_interband_ε2_from_800_to_2500_nm": 36}, "structure": {"cell": {"a": 7.676, "c": 3.788}, "sites": [["Sc", "3f", 0.2422, 0, 0], ["Zr", "3g", 0.6054, 0, 0.5], ["Fe", "1b", 0, 0, 0.5], ["Sb", "2c", "1/3", "2/3", 0]], "relaxed_in": "r²SCAN", "starting_structure": "a calculated one from the Open Quantum Materials Database"}, "ground_state": {"method": "r²SCAN", "program": "dft", "energy_above_hull_meV_per_atom": 73, "magnetic_order": "ferromagnetic"}, "notes_on_the_results": {"notes": ["The free electrons' plasma energy is 1.89 eV (1.3 across c and 2.7 along c). The plasmon is given for light polarised along c, where the crystal conducts best. That polarisation's ε₁ first rises through zero at 0.42 eV, but with an ε₂ of 45 that is too damped to count as a plasmon. The lowest zero that is sharp, or has little loss, is the plasmon at 16.10 eV.", "For light polarised along c, the ε₂ of the transitions between bands is already over 1 at 0.3 eV, the lowest energy that is looked at, so no onset is given. A clear window, in which it stays under 1 just above the plasmon, is looked for only where the plasmon lies under 5 eV.", "At 633 nm, depending on the polarisation, it reflects 53% across c and 45% along c, a contrast of 8 points.", "The absorption of a small sphere of it in water has no strong, clear peak between 0.5 and 5 eV, but rises to 66 μm² per μm³ by 5 eV. The sphere's plasmon needs ε₁ near −3.5 and a small ε₂.", "From 3.94 eV to 4.45 eV, ε₁ is negative for one polarisation and positive for another, and that is the widest of several such stretches. But to count as hyperbolic it has to be larger in size than ε₂ in both, and no such range is 0.05 eV wide. Within that stretch it comes nearest at 4.12 eV, where ε is 1.1 + 10i across c and −1.1 + 9.5i along c."]}, "run_times": {"this_property": ["r²SCAN single point with independent-particle optics (9 atoms, 637 k-points, 151 bands, k·p interpolation between the k-points, spin-polarised): 8.1 min on 4 vCPUs (Intel Xeon)."]}}